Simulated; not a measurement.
{"formula": "Rb3GaP2", "space_group": "Ibam", "property": "spin–orbit splittings at the band edges", "method": {"name": "r²SCAN with spin–orbit coupling", "program": "dft", "known_error": "In our tests on 11 semiconductors with no atom heavier than tellurium, r²SCAN's split-off energies were typically 5% under the measured ones (in Carrier and Wei, arXiv:cond-mat/0403409), while its gaps are usually too narrow, and its spin splittings have had only one test against measurement (Sakano et al., arXiv:1205.3005)."}, "notes": ["The bands, and so the gap, were made self-consistent with spin–orbit coupling, with no atom moved.", "The crystal has an inversion, which with time reversal keeps every level twofold, so no band's spins are split.", "Coordinates of k are in the reciprocal axes of the conventional cell."], "caution": "The crystal's structure or ground state is in some doubt; see the notes after the results.", "structure": {"cell": {"a": 7.911, "b": 14.377, "c": 6.625}, "sites": [["Rb", "4a", 0, 0, 0.25], ["Rb", "8j", 0.2115, 0.323, 0], ["Ga", "4b", 0.5, 0, 0.25], ["P", "8j", 0.1685, 0.5864, 0]], "relaxed_in": "r²SCAN+rVV10", "starting_structure": "a calculated one from the Alexandria database"}, "values": {"r²SCAN_gap_without_the_coupling_eV": 0.95, "r²SCAN_gap_with_the_coupling_eV": 0.94, "valence_top_at": "near k = (0, 0.25, 0)", "conduction_bottom_at": "Γ", "valence_spin_splitting_meV": 0, "valence_spin_splitting_coefficient_α_eV_Å": 0, "conduction_spin_splitting_meV": 0, "conduction_spin_splitting_coefficient_α_eV_Å": 0}, "ground_state": {"method": "r²SCAN+rVV10", "program": "dft", "energy_above_hull_meV_per_atom": 45, "magnetic_order": "none"}, "notes_on_the_results": {"notes": ["Without the coupling, neither edge is a threefold level that lies clear of the other bands, so no split-off energy is given.", "The remaining notes are on the crystal's structure and ground state.", "The crystal lies 45 meV per atom above another structure of this formula, one from the Materials Project in space group Pbca.", "At its size, the gap in r²SCAN+rVV10 is typically 20 to 40% too narrow, by our tests, and can be under half the real one."]}, "run_times": {"this_property": ["r²SCAN single point, 2 runs (12 atoms): 5 s (32 k-points) and 7 s (120 k-points) on 4 vCPUs (AMD EPYC).", "r²SCAN single point with band energies (12 atoms, 72 k-points, bands at 80 k-points): 6 s on 16 vCPUs (AMD EPYC).", "r²SCAN single point with band energies, 2 runs (12 atoms, 72 k-points): 6 s (bands at 7 k-points) and 8 s (bands at 16 k-points) on 4 vCPUs (AMD EPYC).", "r²SCAN+SOC single point with band energies (12 atoms, 48 k-points, with a search for the band edges over many further k-points): 8 s on 16 vCPUs (AMD EPYC).", "Together these used 5.5 vCPU-minutes."]}}